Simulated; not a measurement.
{"formula": "ZnIn4P4S", "space_group": "R3m", "property": "Seebeck coefficient against doping and temperature", "of": {"carriers": "holes"}, "method": {"name": "Boltzmann equation at a constant relaxation time, on r²SCAN's bands with spin–orbit coupling and without rVV10", "program": "The DFT code and BoltzTraP2 26.3.1", "known_error": "In our tests on 18 doped crystals with gaps under 1 eV in r²SCAN, it missed 76 measured coefficients by 24 μV/K in the median, and nine in ten by under 100. Our checks add no k-points between the lines that a note describes, so a value can occasionally be off by several times what they show, above all where many bands cross near an edge, as in a supercell."}, "notes": ["Each mass is that of one parabolic band with as many holes and the same conductivity or Seebeck coefficient.", "While one sign of carrier conducts, the coefficient depends on how the relaxation time changes with energy, and not on its length. The second set of values has scattering in proportion to the density of states, which in doped crystals missed measurements by more, nearly always falling short, and sometimes had the wrong sign.", "Doping only moves the Fermi level in the static crystal's bands, which is crude at 10²¹ per cm³. Phonon drag and polarons are left out, and whether the crystal can be so doped or so heated isn't calculated."], "caution": "Some of these results are doubtful; see the notes after them.", "values": {"net_doping_per_cm3": [1e+18, 1e+19, 1e+20, 1e+21], "seebeck_coefficient_microvolt_per_K": {"300 K": [469, 279, 131, 25], "600 K": [576, 379, 192, 56], "900 K": [606, 427, 233, 89]}, "seebeck_coefficient_with_scattering_by_density_of_states_microvolt_per_K": {"300 K": [396, 209, 99, -20], "600 K": [524, 330, 160, -6], "900 K": [296, 379, 193, 16]}, "seebeck_coefficient_by_axis_microvolt_per_K": {"a": {"300 K": [469, 279, 131, 20], "600 K": [576, 379, 191, 47], "900 K": [610, 424, 230, 78]}, "c": {"300 K": [442, 255, 116, 116], "600 K": [647, 455, 302, 178], "900 K": [446, 618, 435, 204]}}, "conductivity_over_relaxation_time_1e18_per_ohm_m_s": {"300 K": [0.039, 0.37, 3.3, 27], "600 K": [0.034, 0.34, 3.4, 27], "900 K": [0.034, 0.33, 3.3, 27]}, "conductivity_over_relaxation_time_by_axis_1e18_per_ohm_m_s": {"a": {"300 K": [0.057, 0.55, 4.9, 38], "600 K": [0.051, 0.51, 5.0, 38], "900 K": [0.049, 0.49, 4.8, 37]}, "c": {"300 K": [0.00088, 0.0081, 0.06, 4.5], "600 K": [0.0008, 0.008, 0.083, 5.5], "900 K": [0.0019, 0.015, 0.17, 6.6]}}, "undoped_seebeck_coefficient_microvolt_per_K": {"600 K": -612, "900 K": -403}, "undoped_seebeck_coefficient_with_scattering_by_density_of_states_microvolt_per_K": {"600 K": -823, "900 K": -547}, "undoped_seebeck_coefficient_by_axis_microvolt_per_K": {"a": {"600 K": -497, "900 K": -315}, "c": {"600 K": -892, "900 K": -615}}, "undoped_conductivity_over_relaxation_time_1e18_per_ohm_m_s": {"600 K": 0.00025, "900 K": 0.01}, "undoped_conductivity_over_relaxation_time_by_axis_1e18_per_ohm_m_s": {"a": {"600 K": 0.00026, "900 K": 0.011}, "c": {"600 K": 0.00022, "900 K": 0.0091}}, "undoped_carriers_of_each_sign_per_cm3": {"600 K": 990000000000000.0, "900 K": 4.6e+16}, "fermi_level_below_the_valence_band_top_eV": {"300 K": [-0.08, -0.01, 0.08, 0.39], "600 K": [-0.21, -0.09, 0.05, 0.37], "900 K": [-0.37, -0.19, 0.01, 0.35]}, "conductivity_mass_in_electron_masses": {"300 K": [0.73, 0.76, 0.86, 1.0], "600 K": [0.82, 0.82, 0.84, 1.0], "900 K": [0.85, 0.85, 0.86, 1.0]}, "seebeck_mass_in_electron_masses": {"300 K": [0.83, 0.86, 1.1, 0.84], "600 K": [0.95, 0.95, 0.96, 0.95], "900 K": [0.93, 0.93, 0.92, 1.0]}, "highest_power_factor_over_relaxation_time_1e10_W_per_m_K2_s": {"300 K": 5.7, "600 K": 13, "900 K": 21}, "doping_at_that_power_factor_per_cm3": {"300 K": 1e+20, "600 K": 2e+20, "900 K": 1e+21}, "seebeck_coefficient_at_that_power_factor_microvolt_per_K": {"300 K": 115, "600 K": 156, "900 K": 89}, "with_a_coefficient_of_at_least_100_microvolt_per_K": {"highest_power_factor_over_relaxation_time_1e10_W_per_m_K2_s": {"900 K": 21}, "doping_at_that_power_factor_per_cm3": {"900 K": 3e+20}, "seebeck_coefficient_at_that_power_factor_microvolt_per_K": {"900 K": 157}}, "gap_of_these_bands_eV": 0.98}, "structure": {"cell": {"a": 4.113, "c": 50.026}, "sites": [["Zn", "3a", 0, 0, 0], ["In", "3a", 0, 0, 0.2001], ["In", "3a", 0, 0, 0.3966], ["In", "3a", 0, 0, 0.6015], ["In", "3a", 0, 0, 0.7983], ["P", "3a", 0, 0, 0.0461], ["P", "3a", 0, 0, 0.2513], ["P", "3a", 0, 0, 0.4478], ["P", "3a", 0, 0, 0.8495], ["S", "3a", 0, 0, 0.6516]], "relaxed_in": "r²SCAN+rVV10", "starting_structure": "a calculated one, made by putting other elements into a structure from the Materials Project or the Crystallography Open Database and relaxing it with the learned potential PET-OMat"}, "ground_state": {"method": "r²SCAN+rVV10", "program": "dft", "energy_above_hull_meV_per_atom": 38, "magnetic_order": "none"}, "notes_on_the_results": {"notes": ["The undoped crystal's own electrons and holes change the coefficient by 10 μV/K or more up to 10¹⁸ per cm³ at 900 K, and the second set's often at heavier doping and lower temperature too. Those values hang on the gap, and on giving electrons and holes the same relaxation time. r²SCAN usually makes a gap too narrow. HSE06 gives these bands a gap of 1.36 eV.", "The bands have a gap of 0.98 eV, against a gap of 1.02 eV without spin–orbit coupling.", "The sums count the calculated bands' states within 1.2 eV of the band edges, with BoltzTraP2's limit on the Fermi function's argument (fd._FD_XMAX) set to 60. For the second set, our script finds the mean squared velocity at each energy in bins of 0.005 meV, on up to eight randomly shifted k-meshes.", "BoltzTraP2 interpolated the bands from 558 k-points that symmetry leaves distinct, and misses further points near the edges by about 1 meV. The crystal's lattice planes lie up to 16.7 Å apart, so each k-point near a band edge was put on a line of 16 across the zone, at right angles to those planes. As a check, the sums were repeated with lines of half as many, and with a Fourier series that is smoother from one line to the next, each time with other random shifts. That changes the given tables of Seebeck coefficients and conductivities by 4% or less, with a coefficient's size taken as at least 86 μV/K and at most 500.", "The undoped values hang on the gap, and the coefficient above all on the assumption that electrons and holes have the same relaxation time. At 600 and 900 K they hold only for a perfect crystal, since a real one's defects can outnumber so few carriers. At 300 K so few carriers cross the gap that they aren't given.", "The values without an axis are for grains of all orientations side by side. It can conduct under 5% as well along c as it does at best, so the coefficient there is of little use, and a few carriers of the other sign can set it.", "The highest power factor is sought among the dopings of 10¹⁷ to 10²¹ per cm³ that give the coefficient the carriers' own sign, and leave the Fermi level within 0.5 eV of the gap. At 900 K it is still rising at one of those limits. At 900 K its coefficient is under 100 μV/K in size, so the carriers' own conduction of heat would leave a poor thermoelectric.", "The remaining notes are on the crystal's structure and ground state.", "At its size, the gap in r²SCAN+rVV10 is typically 20 to 40% too narrow, by our tests, and can be under half the real one."]}, "run_times": {"this_property": ["r²SCAN single point, 2 runs (10 atoms): 6 s (49 k-points) and 13 s (196 k-points) on 4 vCPUs (AMD EPYC).", "r²SCAN single point with band energies, 2 runs (10 atoms, 49 k-points): 6 s (bands at 3 k-points) and 11 s (bands at 28 k-points) on 4 vCPUs (AMD EPYC).", "r²SCAN+SOC single point with band energies, 4 runs (10 atoms, 49 k-points): from 11 s (bands at 12 k-points) to 17 s (bands at 37 k-points) on 16 vCPUs (AMD EPYC), summing to 59 s.", "r²SCAN+SOC single point with band energies, 2 runs (10 atoms, 49 k-points, bands at 236 k-points): 2.6 to 3.4 min each on 16 vCPUs (Intel Xeon).", "BoltzTraP2, band interpolation and Boltzmann transport, 3 runs (10 atoms, 26 bands): from 56 s (558 irreducible k-points) to 67 s (290 irreducible k-points) on 4 vCPUs (AMD EPYC), summing to 3.1 min.", "Together these used 2.1 vCPU-hours."]}}